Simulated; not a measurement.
{"formula": "MgGeP2", "space_group": "I-42d", "property": "point defect", "of": {"defect": "Al on Ge's site"}, "method": {"name": "HSE06 supercell at one k-point, with the atoms held where r²SCAN left them after a search in PBEsol, and corrected for its size", "program": "VASP 6.6.1, with our DFT code for the band gap and the permittivities, and pydefect 0.10.1 for the correction", "known_error": "Only two deep acceptors' levels were checked, which were 0.06 and 0.13 eV deeper than measured."}, "notes": ["Charges from +3 to −1 were calculated, in a supercell of 48 atoms whose images lie 10.5 Å apart. There, at one mean-value k-point, away from Γ, VASP relaxed 15 defect structures with PBEsol, and then, with r²SCAN, the best at each charge that the defect held. A relaxation stops, often at its first step in the second functional, once it is predicted to gain under 4 meV more in the first or 8 meV in the second, and that gain is counted. One that runs out of steps may have up to 50 meV left. The size correction (after Kumagai and Oba) uses a static permittivity of 10.4 to 11.0 by axis.", "Only the nearest neighbours are listed, so longer bonds may be left out.", "The remaining notes are on the crystal's structure and ground state.", "The gap in r²SCAN is typically 20 to 30% too narrow, by our tests."], "caution": "Some of these results are doubtful; see the notes after them.", "values": {"host_band_gap_eV": 2.11, "stable_charges": [0, -1], "transition_levels": [{"charges": "0/-1", "above_valence_band_eV": null, "below_conduction_band_eV": null}]}, "structure": {"cell": {"a": 5.765, "c": 10.616}, "sites": [["Mg", "4a", 0, 0, 0], ["Ge", "4b", 0, 0, 0.5], ["P", "8d", 0.2804, 0.25, 0.125]], "relaxed_in": "r²SCAN", "starting_structure": "a calculated one from the Materials Project"}, "ground_state": {"method": "r²SCAN", "program": "our DFT code", "energy_above_hull_meV_per_atom": 4, "magnetic_order": "none"}, "notes_on_the_results": {"notes": ["VASP then ran HSE06 on three of the defect's structures and on the perfect cell, with the atoms held. Those are the states that were stable in r²SCAN or might become so, and the hybrid hasn't tested any other charge. The valence-band top is the perfect cell's highest level, moved by r²SCAN's step from its k-point to the true top, and the gap of 2.1 eV is HSE06's by our DFT code.", "A carrier is widely spread in the hybrid. In so small a cell its exchange with itself and the size correction then make its level too deep, so that isn't settled. In our tests such acceptors came out 0.15 to 0.35 eV deeper than measured.", "As the Fermi level rises through the gap, the defect's charge goes from 0 to −1. (0/−1) isn't settled, and came out 0.09 eV above the valence-band top and 2.02 eV below the conduction-band bottom. No positive state was found to be stable in the gap (though the crossing (+1/0) lies only 0.24 eV inside the valence band).", "Counting from the valence-band top, the study from r²SCAN's energies, in the same gap, has (0/−1) shallow, about 0.048 eV from the valence-band top by a hydrogen-like model.", "At a charge of −1, it has 4 P at 2.35 Å, where Ge had 4 P at 2.33 Å. At a charge of 0, with one unpaired electron and 54% of the atoms' spin on six P, it has 4 P at 2.34 to 2.38 Å, where Ge had 4 P at 2.33 Å.", "At a charge of 0 a carrier has a wide orbital, which in so small a cell gains up to 0.12 eV too much by exchange with itself, so it may be bound that much less."]}, "run_times": {"this_property": ["Our DFT code, r²SCAN single point (8 atoms, 75 k-points): 6 s on 4 vCPUs (AMD EPYC).", "Our DFT code, HSE06 single point with band energies (8 atoms, 75 k-points, bands at 2 k-points): 31 s on 16 vCPUs (AMD EPYC).", "Our DFT code, r²SCAN single point with band energies (8 atoms, 5×5×5 k-mesh, bands at 4 k-points): 6 s on 4 vCPUs (AMD EPYC).", "Our DFT code, r²SCAN DFPT Γ-point phonons, permittivity and Born charges with their ground state (8 atoms, 5×5×5 k-mesh, further k-points of its own for the field's response): 55 s on 4 vCPUs (AMD EPYC 9R45).", "pydefect, finite-size charge corrections, 18 runs: 2 to 3 s each on 4 vCPUs, summing to 38 s.", "Its runs, timed or not, include those on the perfect crystal, and the semilocal search for the defect's structures."]}}